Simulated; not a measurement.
{"what": "The passage of one Ga atom through monolayer 1H-NbS₂ with two S vacancies, one in each face and as close as they can be.", "series": ["Metals through monolayer 1H-NbS₂ with two S vacancies, one in each face and as close as they can be (the metal changes)", "Ga through openings in monolayer 1H-NbS₂ (the opening changes)", "Ga through sheets with two chalcogen vacancies, one in each face and as close as they can be (the sheet changes)"], "method": "Plane-wave PAW DFT in our DFT code, with a smooth cutoff about 360 eV, Gaussian smearing of 0.1 eV, a dipole correction and a search for lower electronic states at each minimum and top. Structures, and every value that names no other method, are from rev-vdW-DF2 on a shifted 2×2 k-mesh, at its own lattice constant. The values of r²SCAN+rVV10, RPBE are single points at those structures, and not their own minima or saddles. RPBE has no dispersion. In our tests r²SCAN+rVV10 made cells of this sheet magnetic with no guest, which is probably false and makes that method's values noisy. Each value under energies includes the change that rev-vdW-DF2 gave on a shifted 4×4 k-mesh. The periodic cell is neutral, with one guest, and the sheet free-standing, with no substrate, metal film or field. Energies are static, with no zero-point or thermal terms, and with collinear spin and no spin–orbit coupling.", "search": "The learned potential PET-MAD-S 1.6 proposed the structures: it dropped the atom on up to ten spots of each face (or of one, where they're alike) and put it at 16 random places in the sheet, all within 2.5 Å of the defect's middle, and relaxed 13 ways through, of which 3 had their minima relaxed in DFT. The minima and tops given here were then relaxed in rev-vdW-DF2, with every atom free and the cell fixed, the tops by a climbing elastic band. The atom was also dropped into the widest channel in rev-vdW-DF2 itself. The path is the lowest over all those hops, which may be joined through copies by symmetry. Hops that looked far lower than the highest weren't climbed. No path was tried on which the atom stays behind in place of one of the sheet's, so a lower route may exist. The landings and the path were chosen on the coarser k-mesh. In choosing the deepest minimum, two more within 0.15 eV of the lowest were also compared on the finer one.", "lab_check": "The barriers are unchecked, as we found no measured one for a metal's passage through a known opening. Against related measurements, mostly on supported sheets or bulk crystals, r²SCAN+rVV10 missed two of our marks. Taking a top under the free atom's energy plus 0.3 eV as passable, it gave 4 of 5 reported outcomes (3 of them inferred with DFT's help), but not the only one that was blocked, Au at bilayer silica. For K on graphene it gave a binding 46% (0.46 eV) stronger, and a height just over 7% lower, than those on graphite, against marks of 25% and 7%. It met our marks on 6 bond lengths in graphene's holes (1.2% off on average; 4 are EXAFS fits of N-doped carbon powders) and on adatoms' sites and magnetism (5 of 6 right, but not Co's site).", "known_errors": "The search can miss a lower path or minimum. A second one, with other random starts and twice the effort, moved 5 of 58 random cases' barriers by over 0.1 eV: one down by 0.4 eV (53%), and four up by 8 to 14%. Another learned potential led DFT to a barrier over 0.1 eV lower in 2 of 27 (by 4 to 5%), and to such a deeper minimum in 1 of 28 (by 7% of its binding). Cells about twice as large moved 10 barriers by 0.05 eV on average (1.5% of their mean, but 45% of the smallest), and their binding energies by up to 7%, though the cases that depend most on the k-mesh weren't among them. In 4 cases VASP, on the same structures, differed by up to 0.02 eV in the barrier (at most 8%) and up to 0.13 eV in the binding energy (29% of that one).", "definitions": "A minimum counts if the guest has pulled none of the sheet's atoms from its place and lies within 3.3 Å of the defect's axis, or else only where no other was found. A landing is the lowest such one that an atom dropped from that side relaxed into, which can lie within the sheet, or at which the proposed paths stopped at over 2.1 Å from the middle on that side, if the way from there has the same top. A barrier is the path's top over that landing, so it leaves out the energy to get away again afterwards. The binding energy is the free atom's and the empty sheet's, less that of the deepest minimum that counts, which needn't lie on the path. A height is over the sheet's middle plane, as that lies about the atom. The solid metal is α-Ga.", "empty_sheet": {"cell": "Nb16S30", "unstrained_lattice_constant_A": 3.332, "faces_are_alike": true, "widest_straight_channel_radius_to_the_nuclei_A": 1.89, "cell_moment_muB": {"rev-vdW-DF2": 0.0, "r²SCAN+rVV10": 1.86, "RPBE": 0.6}, "work_function_of_the_upper_face_eV": 6.1, "about": "This is the lowest form that was found from starts near the plain cut. One whose atoms have hopped to other sites could be lower.", "largest_move_as_the_opening_relaxed_A": 0.08}, "free_atom_moment_muB": {"rev-vdW-DF2": 1.0, "r²SCAN+rVV10": 1.0, "RPBE": 1.0}, "energies": {"barrier_from_above_eV": {"rev-vdW-DF2": 1.38, "r²SCAN+rVV10": 1.45, "RPBE": 1.53}, "binding_energy_eV": {"rev-vdW-DF2": 3.06, "r²SCAN+rVV10": 3.28, "RPBE": 2.48}, "top_over_the_free_atom_eV": {"rev-vdW-DF2": -1.68, "r²SCAN+rVV10": -1.84, "RPBE": -0.95}, "deepest_minimum_over_the_solid_metal_eV": {"rev-vdW-DF2": -0.4}, "top_over_the_solid_metal_eV": {"rev-vdW-DF2": 0.99}, "deepest_minimum_over_an_adatom_on_the_perfect_sheet_eV": {"rev-vdW-DF2": 0.37, "r²SCAN+rVV10": -0.06, "RPBE": 0.37}, "top_over_an_adatom_on_the_perfect_sheet_eV": {"rev-vdW-DF2": 1.75, "r²SCAN+rVV10": 1.38, "RPBE": 1.9}}, "agreement": {"barrier_from_above": "The 3 functionals span 0.15 eV (11% of rev-vdW-DF2's value), and agree on the sign.", "binding_energy": "The 3 functionals span 0.80 eV (26% of rev-vdW-DF2's value), and agree on the sign.", "top_over_the_free_atom": "The 3 functionals span 0.89 eV (53% of rev-vdW-DF2's value), and agree on the sign."}, "rates": {"about": "log₁₀ of the passages a second of an atom at the upper landing, by Arrhenius's law with an assumed, and not calculated, attempt frequency of 10¹³ per second. It leaves out getting away on the far side, and the atom's leaving by easier ways.", "at_100_C": {"rev-vdW-DF2": -5.6, "r²SCAN+rVV10": -6.6, "RPBE": -7.7, "spread_in_decades": 2.0}, "at_400_C": {"rev-vdW-DF2": 2.7, "r²SCAN+rVV10": 2.1, "RPBE": 1.5, "spread_in_decades": 1.1}}, "landing_from_above": {"height_A": 2.09, "nearest_neighbours_A": {"S": [2.45, 2.45], "Nb": [2.73, 2.73]}, "guest_hirshfeld_moment_muB": 0.0, "guest_bader_charge_e": 0.4, "largest_move_of_a_sheet_atom_A": 0.16, "cell_moment_muB": {"rev-vdW-DF2": 0.0, "r²SCAN+rVV10": 0.79, "RPBE": 0.6}, "work_function_of_the_upper_face_eV": 5.82}, "top_of_the_path": {"height_A": 0.4, "nearest_neighbours_A": {"Nb": [2.52, 2.55, 2.73]}, "guest_hirshfeld_moment_muB": 0.0, "guest_bader_charge_e": -0.14, "largest_move_of_a_sheet_atom_A": 1.16, "cell_moment_muB": {"rev-vdW-DF2": 0.0, "r²SCAN+rVV10": 0.52, "RPBE": 0.0}, "work_function_of_the_upper_face_eV": 5.9, "energy_of_bending_the_sheet_alone_eV": 1.91}, "path": {"about": "From above to below, in rev-vdW-DF2, without the finer mesh. Energies count from the landing from above, and the images' include the smearing's entropy.", "steps": [{"minimum_eV": 0.0, "height_A": 2.09, "nearest_neighbours_A": {"S": [2.45, 2.45], "Nb": [2.73, 2.73]}}, {"hop": "climbed", "top_eV": 1.4, "images_height_A": [2.09, 2.78, 1.87, 1.14, 0.4, -0.45, -1.5, -2.26, -2.09], "images_eV": [0.01, 0.15, 0.32, 0.92, 1.42, 1.42, 0.55, 0.24, 0.0], "images_cell_moment_muB": [0, 0, 0, 0, 0, 0, 0, 0, 0]}, {"minimum_eV": 0.0, "height_A": -2.09, "nearest_neighbours_A": {"S": [2.45, 2.45], "Nb": [2.73, 2.73]}}], "crosses_this_far_from_the_axis_A": 0.6}, "structures": {"about": "Cartesian positions in Å, from rev-vdW-DF2, of the guest and of 24 of the sheet's atoms about its way.", "cell": [[13.329, 0.0, 0.0], [-6.664, 11.543, 0.0], [0.0, 0.0, 17.0]], "empty": ["Nb -1.64 0.95 0.00", "Nb -3.34 3.89 0.00", "S -1.66 2.81 1.55", "S -1.66 2.81 -1.55", "Nb 1.71 -4.84 0.00", "Nb 0.00 -1.89 0.00", "S 1.60 -2.84 1.55", "S 1.60 -2.84 -1.55", "Nb 1.64 0.94 0.00", "S 3.26 0.03 1.55", "S 3.26 0.03 -1.55", "Nb -0.01 3.82 0.00", "S 1.65 2.81 1.55", "S 1.65 2.81 -1.55", "Nb 3.32 -1.92 0.00", "Nb 5.05 0.94 0.00", "Nb 3.34 3.89 0.00", "Nb -5.04 0.94 0.00", "S -3.26 0.03 1.55", "S -3.26 0.03 -1.55", "Nb -1.69 -4.84 0.00", "Nb -3.31 -1.91 0.00", "S -1.61 -2.84 1.55", "S -1.61 -2.84 -1.55"], "landing_from_above": ["Ga -1.01 -0.59 2.11", "Nb -1.65 1.00 -0.01", "Nb -3.35 3.87 -0.03", "S -1.66 2.85 1.55", "S -1.66 2.83 -1.59", "Nb 1.68 -4.83 -0.03", "Nb 0.04 -1.93 -0.01", "S 1.64 -2.87 1.55", "S 1.62 -2.85 -1.59", "Nb 1.63 0.95 -0.04", "S 3.25 0.02 1.54", "S 3.27 0.03 -1.58", "Nb 0.00 3.81 -0.02", "S 1.64 2.81 1.54", "S 1.66 2.81 -1.59", "Nb 3.30 -1.90 -0.02", "Nb 5.00 0.96 -0.01", "Nb 3.33 3.85 -0.01", "Nb -5.01 0.98 0.02", "S -3.35 -0.01 1.67", "S -3.27 0.02 -1.52", "Nb -1.66 -4.81 0.01", "Nb -3.29 -1.90 0.05", "S -1.68 -2.90 1.68", "S -1.61 -2.84 -1.53"], "top_of_the_path": ["Ga -0.56 -0.20 0.41", "Nb -2.13 1.36 -0.80", "Nb -3.39 3.89 -0.16", "S -1.68 2.82 1.20", "S -1.63 3.28 -2.01", "Nb 1.66 -4.87 0.12", "Nb 0.07 -2.62 0.90", "S 2.06 -3.06 2.00", "S 1.54 -2.78 -1.16", "Nb 1.83 1.05 -0.01", "S 3.33 0.05 1.63", "S 3.29 -0.07 -1.54", "Nb 0.01 3.92 -0.18", "S 1.55 2.86 1.52", "S 1.69 2.86 -1.65", "Nb 3.40 -1.95 0.17", "Nb 4.97 0.98 -0.02", "Nb 3.33 3.79 0.01", "Nb -4.97 1.02 -0.14", "S -3.14 0.13 1.32", "S -3.48 -0.21 -1.87", "Nb -1.64 -4.86 0.13", "Nb -3.35 -1.94 0.03", "S -1.98 -2.99 1.93", "S -1.47 -2.81 -1.23"]}, "run_times": ["relaxation with rev-vdW-DF2 in our DFT code (3 atoms): 11 s on 8 vCPUs (AMD EPYC).", "starting structures, relaxed by the learned potential PET-MAD-S 1.6 (46 atoms): 42 s on 4 vCPUs (AMD EPYC).", "rev-vdW-DF2 relaxations in our DFT code, with searches for lower electronic states, 20 runs (46 to 47 atoms): 75 to 497 s each on 16 vCPUs (AMD EPYC, Intel Xeon).", "a search for resting places and paths, by the learned potential PET-MAD-S 1.6 (47 atoms): 447 s on 8 vCPUs (AMD EPYC).", "rev-vdW-DF2 climbing elastic band in our DFT code, with a search for lower electronic states at its top, 3 runs (47 atoms): 303 to 861 s each on 16 vCPUs (AMD EPYC, Intel Xeon).", "single points in our DFT code, with searches for lower electronic states, by rev-vdW-DF2, r²SCAN+rVV10, RPBE, 6 runs (1 to 47 atoms): 165 to 1,912 s each on 16 vCPUs (AMD EPYC, AMD EPYC 9755, Intel Xeon, Intel Xeon 6975P-C).", "single points in our DFT code, with searches for lower electronic states, by rev-vdW-DF2 (46 atoms): 110 s on 16 vCPUs (AMD EPYC 9755).", "rev-vdW-DF2 relaxation of the solid metal in our DFT code (4 atoms): 24 s on 8 vCPUs (Intel Xeon)."]}